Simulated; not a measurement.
{"series": "dissociative adsorption, as the site changes (reaction: Sb(CH₃)₃(g) → Sb(CH₃)₂* + CH₃*; crystal: GaAs; face: (110); cover of the other sites: none)", "what_changes": "the site", "about": "These values are gathered from the members' own records, and the series may have further members that aren't given here. A pair of members is compared in the methods that have both. The methods disagree on it if two put it in opposite orders, each by more than any stated margin, and it's otherwise too close to tell if one is within that margin. Signs are counted likewise. A percentage is null where the mean size is within the margin. Agreement between methods doesn't show that they're right.", "quantities": [{"quantity": "the barrier from the lowest earlier minimum on the surface to the saddle, in eV", "methods_and_checks": ["Plane-wave PAW DFT on slabs in the DFT code, with no zero-point terms. A learned potential proposed the structures, r²SCAN+rVV10 converged them, and any other method is a single point on those. This sort of step missed our check against measurements. Against 3 measured activation energies of hydrides' and HCl's sticking on Si(001) and Ge(001), with zero-point terms added and the lowest of our mechanisms for each, r²SCAN+rVV10 was off by 0.33 eV on average (98% of their mean size), and too low in each. On the same structures the error was 0.26 eV (77%) in HSE06-D3(BJ), 0.21 eV (62%) in rev-vdW-DF2, 0.19 eV (57%) in RPBE. An apparent activation energy of sticking is only a rough measure of the saddle's energy from the gas. RPBE has no dispersion term, so can put a state that dispersion binds, as it does a large adsorbed molecule, far too high. The methods' agreement is therefore also counted without it."], "members": [{"member": "at two bonded surface atoms (bare Ga and bare As)", "note": "Its own record lists a doubt. In its lowest product a fragment is also bonded to a further atom of the surface, and other members may have missed such a form.", "r²SCAN+rVV10": 1.84, "HSE06-D3(BJ)": 1.95, "rev-vdW-DF2": 1.72, "RPBE": 1.74}, {"member": "at two top atoms that face each other across a trough (bare Ga and bare As)", "note": "Its own record lists a doubt.", "r²SCAN+rVV10": 1.48, "HSE06-D3(BJ)": 1.62, "rev-vdW-DF2": 1.34, "RPBE": 1.4, "ωB97M-V": 1.73}], "agreement": {"margin": 0.03, "all methods but RPBE": {"on_each_member's_sign": {"agree": 2, "disagree": 0}, "on_each_pair's_order": {"agree": 1, "disagree": 0}}, "all methods": {"on_each_member's_sign": {"agree": 2, "disagree": 0}, "on_each_pair's_order": {"agree": 1, "disagree": 0}}, "HSE06-D3(BJ) against r²SCAN+rVV10": {"on_each_member's_sign": {"agree": 2, "disagree": 0}, "on_each_pair's_order": {"agree": 1, "disagree": 0}, "mean_difference": 0.125, "mean_absolute_difference_as_percent_of_the_mean_size": 7.5, "mean_absolute_difference_in_changes_between_members_as_percent_of_their_mean_size": 8.3}, "rev-vdW-DF2 against r²SCAN+rVV10": {"on_each_member's_sign": {"agree": 2, "disagree": 0}, "on_each_pair's_order": {"agree": 1, "disagree": 0}, "mean_difference": -0.13, "mean_absolute_difference_as_percent_of_the_mean_size": 7.8, "mean_absolute_difference_in_changes_between_members_as_percent_of_their_mean_size": 5.6}, "RPBE against r²SCAN+rVV10": {"on_each_member's_sign": {"agree": 2, "disagree": 0}, "on_each_pair's_order": {"agree": 1, "disagree": 0}, "mean_difference": -0.09, "mean_absolute_difference_as_percent_of_the_mean_size": 5.4, "mean_absolute_difference_in_changes_between_members_as_percent_of_their_mean_size": 5.6}}}, {"quantity": "the largest rise on the whole way from the reactants to the products, any desorption included, in eV", "methods_and_checks": ["Plane-wave PAW DFT on slabs in the DFT code, with no zero-point terms. A learned potential proposed the structures, r²SCAN+rVV10 converged them, and any other method is a single point on those. This sort of step missed our check against measurements. Against 3 measured activation energies of hydrides' and HCl's sticking on Si(001) and Ge(001), with zero-point terms added and the lowest of our mechanisms for each, r²SCAN+rVV10 was off by 0.33 eV on average (98% of their mean size), and too low in each. On the same structures the error was 0.26 eV (77%) in HSE06-D3(BJ), 0.21 eV (62%) in rev-vdW-DF2, 0.19 eV (57%) in RPBE. An apparent activation energy of sticking is only a rough measure of the saddle's energy from the gas. RPBE has no dispersion term, so can put a state that dispersion binds, as it does a large adsorbed molecule, far too high. The methods' agreement is therefore also counted without it."], "members": [{"member": "at two bonded surface atoms (bare Ga and bare As)", "note": "Its own record lists a doubt. In its lowest product a fragment is also bonded to a further atom of the surface, and other members may have missed such a form.", "r²SCAN+rVV10": 1.84, "HSE06-D3(BJ)": 1.95, "rev-vdW-DF2": 1.72, "RPBE": 1.74}, {"member": "at two top atoms that face each other across a trough (bare Ga and bare As)", "note": "Its own record lists a doubt.", "r²SCAN+rVV10": 1.48, "HSE06-D3(BJ)": 1.62, "rev-vdW-DF2": 1.34, "RPBE": 1.4, "ωB97M-V": 1.73}], "agreement": {"margin": 0.03, "all methods but RPBE": {"on_each_member's_sign": {"agree": 2, "disagree": 0}, "on_each_pair's_order": {"agree": 1, "disagree": 0}}, "all methods": {"on_each_member's_sign": {"agree": 2, "disagree": 0}, "on_each_pair's_order": {"agree": 1, "disagree": 0}}, "HSE06-D3(BJ) against r²SCAN+rVV10": {"on_each_member's_sign": {"agree": 2, "disagree": 0}, "on_each_pair's_order": {"agree": 1, "disagree": 0}, "mean_difference": 0.125, "mean_absolute_difference_as_percent_of_the_mean_size": 7.5, "mean_absolute_difference_in_changes_between_members_as_percent_of_their_mean_size": 8.3}, "rev-vdW-DF2 against r²SCAN+rVV10": {"on_each_member's_sign": {"agree": 2, "disagree": 0}, "on_each_pair's_order": {"agree": 1, "disagree": 0}, "mean_difference": -0.13, "mean_absolute_difference_as_percent_of_the_mean_size": 7.8, "mean_absolute_difference_in_changes_between_members_as_percent_of_their_mean_size": 5.6}, "RPBE against r²SCAN+rVV10": {"on_each_member's_sign": {"agree": 2, "disagree": 0}, "on_each_pair's_order": {"agree": 1, "disagree": 0}, "mean_difference": -0.09, "mean_absolute_difference_as_percent_of_the_mean_size": 5.4, "mean_absolute_difference_in_changes_between_members_as_percent_of_their_mean_size": 5.6}}}, {"quantity": "the saddle's energy from the gas, in eV", "methods_and_checks": ["Plane-wave PAW DFT on slabs in the DFT code, with no zero-point terms. A learned potential proposed the structures, r²SCAN+rVV10 converged them, and any other method is a single point on those. This sort of step missed our check against measurements. Against 3 measured activation energies of hydrides' and HCl's sticking on Si(001) and Ge(001), with zero-point terms added and the lowest of our mechanisms for each, r²SCAN+rVV10 was off by 0.33 eV on average (98% of their mean size), and too low in each. On the same structures the error was 0.26 eV (77%) in HSE06-D3(BJ), 0.21 eV (62%) in rev-vdW-DF2, 0.19 eV (57%) in RPBE. An apparent activation energy of sticking is only a rough measure of the saddle's energy from the gas. RPBE has no dispersion term, so can put a state that dispersion binds, as it does a large adsorbed molecule, far too high. The methods' agreement is therefore also counted without it."], "members": [{"member": "at two bonded surface atoms (bare Ga and bare As)", "note": "Its own record lists a doubt. In its lowest product a fragment is also bonded to a further atom of the surface, and other members may have missed such a form.", "r²SCAN+rVV10": 0.7, "HSE06-D3(BJ)": 0.54, "rev-vdW-DF2": 0.81, "RPBE": 1.6}, {"member": "at two top atoms that face each other across a trough (bare Ga and bare As)", "note": "Its own record lists a doubt.", "r²SCAN+rVV10": 0.34, "HSE06-D3(BJ)": 0.21, "rev-vdW-DF2": 0.43, "RPBE": 1.27, "ωB97M-V": 0.55}], "agreement": {"margin": 0.03, "all methods but RPBE": {"on_each_member's_sign": {"agree": 2, "disagree": 0}, "on_each_pair's_order": {"agree": 1, "disagree": 0}}, "all methods": {"on_each_member's_sign": {"agree": 2, "disagree": 0}, "on_each_pair's_order": {"agree": 1, "disagree": 0}}, "HSE06-D3(BJ) against r²SCAN+rVV10": {"on_each_member's_sign": {"agree": 2, "disagree": 0}, "on_each_pair's_order": {"agree": 1, "disagree": 0}, "mean_difference": -0.145, "mean_absolute_difference_as_percent_of_the_mean_size": 27.9, "mean_absolute_difference_in_changes_between_members_as_percent_of_their_mean_size": 8.3}, "rev-vdW-DF2 against r²SCAN+rVV10": {"on_each_member's_sign": {"agree": 2, "disagree": 0}, "on_each_pair's_order": {"agree": 1, "disagree": 0}, "mean_difference": 0.1, "mean_absolute_difference_as_percent_of_the_mean_size": 19.2, "mean_absolute_difference_in_changes_between_members_as_percent_of_their_mean_size": 5.6}, "RPBE against r²SCAN+rVV10": {"on_each_member's_sign": {"agree": 2, "disagree": 0}, "on_each_pair's_order": {"agree": 1, "disagree": 0}, "mean_difference": 0.915, "mean_absolute_difference_as_percent_of_the_mean_size": 176.0, "mean_absolute_difference_in_changes_between_members_as_percent_of_their_mean_size": 8.3}}}, {"quantity": "the adsorption energy, in eV", "methods_and_checks": ["Plane-wave PAW DFT on slabs in the DFT code, with no zero-point terms. A learned potential proposed the structures, r²SCAN+rVV10 converged them, and any other method is a single point on those. This sort of step missed our check against measurements. Against 3 measured activation energies of hydrides' and HCl's sticking on Si(001) and Ge(001), with zero-point terms added and the lowest of our mechanisms for each, r²SCAN+rVV10 was off by 0.33 eV on average (98% of their mean size), and too low in each. On the same structures the error was 0.26 eV (77%) in HSE06-D3(BJ), 0.21 eV (62%) in rev-vdW-DF2, 0.19 eV (57%) in RPBE. An apparent activation energy of sticking is only a rough measure of the saddle's energy from the gas. RPBE has no dispersion term, so can put a state that dispersion binds, as it does a large adsorbed molecule, far too high. The methods' agreement is therefore also counted without it."], "members": [{"member": "at two bonded surface atoms (bare Ga and bare As)", "note": "Its own record lists a doubt. In its lowest product a fragment is also bonded to a further atom of the surface, and other members may have missed such a form.", "r²SCAN+rVV10": -1.14, "HSE06-D3(BJ)": -1.41, "rev-vdW-DF2": -0.91, "RPBE": -0.13}, {"member": "at two top atoms that face each other across a trough (bare Ga and bare As)", "note": "Its own record lists a doubt.", "r²SCAN+rVV10": -1.14, "HSE06-D3(BJ)": -1.41, "rev-vdW-DF2": -0.91, "RPBE": -0.13, "ωB97M-V": -1.18}], "agreement": {"margin": 0.03, "all methods but RPBE": {"on_each_member's_sign": {"agree": 2, "disagree": 0}, "on_each_pair's_order": {"agree": 0, "disagree": 0, "too_close_to_tell": 1}}, "all methods": {"on_each_member's_sign": {"agree": 2, "disagree": 0}, "on_each_pair's_order": {"agree": 0, "disagree": 0, "too_close_to_tell": 1}}, "HSE06-D3(BJ) against r²SCAN+rVV10": {"on_each_member's_sign": {"agree": 2, "disagree": 0}, "on_each_pair's_order": {"agree": 0, "disagree": 0, "too_close_to_tell": 1}, "mean_difference": -0.27, "mean_absolute_difference_as_percent_of_the_mean_size": 23.7, "mean_absolute_difference_in_changes_between_members_as_percent_of_their_mean_size": null}, "rev-vdW-DF2 against r²SCAN+rVV10": {"on_each_member's_sign": {"agree": 2, "disagree": 0}, "on_each_pair's_order": {"agree": 0, "disagree": 0, "too_close_to_tell": 1}, "mean_difference": 0.23, "mean_absolute_difference_as_percent_of_the_mean_size": 20.2, "mean_absolute_difference_in_changes_between_members_as_percent_of_their_mean_size": null}, "RPBE against r²SCAN+rVV10": {"on_each_member's_sign": {"agree": 2, "disagree": 0}, "on_each_pair's_order": {"agree": 0, "disagree": 0, "too_close_to_tell": 1}, "mean_difference": 1.01, "mean_absolute_difference_as_percent_of_the_mean_size": 88.6, "mean_absolute_difference_in_changes_between_members_as_percent_of_their_mean_size": null}}}, {"quantity": "the reaction energy, in eV", "methods_and_checks": ["Plane-wave PAW DFT on slabs in the DFT code, with no zero-point terms. A learned potential proposed the structures, r²SCAN+rVV10 converged them, and any other method is a single point on those. This sort of step missed our check against measurements. Against 3 measured activation energies of hydrides' and HCl's sticking on Si(001) and Ge(001), with zero-point terms added and the lowest of our mechanisms for each, r²SCAN+rVV10 was off by 0.33 eV on average (98% of their mean size), and too low in each. On the same structures the error was 0.26 eV (77%) in HSE06-D3(BJ), 0.21 eV (62%) in rev-vdW-DF2, 0.19 eV (57%) in RPBE. An apparent activation energy of sticking is only a rough measure of the saddle's energy from the gas. RPBE has no dispersion term, so can put a state that dispersion binds, as it does a large adsorbed molecule, far too high. The methods' agreement is therefore also counted without it."], "members": [{"member": "at two bonded surface atoms (bare Ga and bare As)", "note": "Its own record lists a doubt. In its lowest product a fragment is also bonded to a further atom of the surface, and other members may have missed such a form.", "r²SCAN+rVV10": -1.46, "HSE06-D3(BJ)": -1.81, "rev-vdW-DF2": -1.23, "RPBE": -0.26}, {"member": "at two top atoms that face each other across a trough (bare Ga and bare As)", "note": "Its own record lists a doubt.", "r²SCAN+rVV10": -0.74, "HSE06-D3(BJ)": -0.99, "rev-vdW-DF2": -0.56, "RPBE": 0.32, "ωB97M-V": -0.74}], "agreement": {"margin": 0.03, "all methods but RPBE": {"on_each_member's_sign": {"agree": 2, "disagree": 0}, "on_each_pair's_order": {"agree": 1, "disagree": 0}}, "all methods": {"on_each_member's_sign": {"agree": 1, "disagree": 1}, "on_each_pair's_order": {"agree": 1, "disagree": 0}}, "HSE06-D3(BJ) against r²SCAN+rVV10": {"on_each_member's_sign": {"agree": 2, "disagree": 0}, "on_each_pair's_order": {"agree": 1, "disagree": 0}, "mean_difference": -0.3, "mean_absolute_difference_as_percent_of_the_mean_size": 27.3, "mean_absolute_difference_in_changes_between_members_as_percent_of_their_mean_size": 13.9}, "rev-vdW-DF2 against r²SCAN+rVV10": {"on_each_member's_sign": {"agree": 2, "disagree": 0}, "on_each_pair's_order": {"agree": 1, "disagree": 0}, "mean_difference": 0.205, "mean_absolute_difference_as_percent_of_the_mean_size": 18.6, "mean_absolute_difference_in_changes_between_members_as_percent_of_their_mean_size": 6.9}, "RPBE against r²SCAN+rVV10": {"on_each_member's_sign": {"agree": 1, "disagree": 1}, "on_each_pair's_order": {"agree": 1, "disagree": 0}, "mean_difference": 1.13, "mean_absolute_difference_as_percent_of_the_mean_size": 102.7, "mean_absolute_difference_in_changes_between_members_as_percent_of_their_mean_size": 19.4}}}]}